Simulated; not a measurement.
{"formula": "C19H12BrN", "space_group": "P-1", "property": "band gap", "method": {"name": "HSE06, without phonons or spin–orbit coupling, but for the values that name the coupling", "program": "dft", "known_error": ""}, "notes": ["Coordinates of k are in the reciprocal axes of the conventional cell."], "values": {"band_gap_eV": 3.37, "gap_type": "indirect, but nearly direct", "valence_top_at": "zone-boundary point k = (0, 0, 0.5)", "conduction_bottom_at": "zone-boundary point k = (0, 0.5, −0.5)", "least_direct_gap_eV": 3.39, "least_direct_gap_at": "zone-boundary point k = (0, 0.5, −0.5)", "band_gap_with_spin_orbit_eV": 3.37}, "structure": {"cell": {"a": 3.89, "b": 11.519, "c": 15.213, "alpha": 105.97, "beta": 94.25, "gamma": 90.3}, "sites": [["C", "2i", 0.0089, 0.1736, 0.3664], ["C", "2i", 0.0185, 0.355, 0.3106], ["C", "2i", 0.0649, 0.7028, 0.6217], ["C", "2i", 0.0705, 0.881, 0.5653], ["C", "2i", 0.1643, 0.108, 0.2845], ["C", "2i", 0.1654, 0.2935, 0.2337], ["C", "2i", 0.2189, 0.6386, 0.5425], ["C", "2i", 0.2182, 0.8159, 0.4878], ["C", "2i", 0.2405, 0.169, 0.2187], ["C", "2i", 0.2877, 0.3403, 0.7339], ["C", "2i", 0.2935, 0.6938, 0.4764], ["C", "2i", 0.3491, 0.7029, 0.116], ["C", "2i", 0.3689, 0.9291, 0.1974], ["C", "2i", 0.3745, 0.2237, 0.7334], ["C", "2i", 0.3958, 0.1028, 0.1406], ["C", "2i", 0.391, 0.4364, 0.8093], ["C", "2i", 0.4223, 0.5851, 0.1156], ["C", "2i", 0.4443, 0.8013, 0.1911], ["C", "2i", 0.4584, 0.9825, 0.129], ["H", "2i", 0.0124, 0.9753, 0.5751], ["H", "2i", 0.0369, 0.5499, 0.6773], ["H", "2i", 0.1348, 0.3551, 0.6756], ["H", "2i", 0.2308, 0.3383, 0.1828], ["H", "2i", 0.2773, 0.5445, 0.5348], ["H", "2i", 0.2794, 0.8587, 0.4354], ["H", "2i", 0.2929, 0.1479, 0.6755], ["H", "2i", 0.3335, 0.5107, 0.0574], ["H", "2i", 0.3245, 0.5281, 0.8109], ["H", "2i", 0.4144, 0.6436, 0.4159], ["H", "2i", 0.4135, 0.0698, 0.9292], ["H", "2i", 0.4706, 0.1482, 0.0909], ["N", "2i", 0.2322, 0.9905, 0.2732], ["Br", "2i", 0.1053, 0.7234, 0.0076]], "relaxed_in": "r²SCAN+rVV10", "starting_structure": "a measured one from the Crystallography Open Database"}, "ground_state": {"method": "r²SCAN+rVV10", "program": "dft", "energy_above_hull_meV_per_atom": 218, "band_gap_eV": 2.77, "magnetic_order": "none"}, "notes_on_the_results": {"notes": ["At their nearest, the two edges' k-points lie 0.28 Å⁻¹ apart.", "Spin–orbit coupling doesn't change the gap in r²SCAN on this structure, and so is taken not to change HSE06's."]}, "run_times": {"this_property": ["HSE06 single point with band energies (66 atoms, 16 k-points, bands at 5 k-points): 25 s on 32 vCPUs (AMD EPYC).", "r²SCAN single point, 2 runs (66 atoms): 25 s (20 k-points) and 38 s (72 k-points) on 16 vCPUs (Intel Xeon).", "r²SCAN single point with band energies, 2 runs (66 atoms, 20 k-points): 31 s (bands at 45 k-points) and 60 s (bands at 104 k-points) on 16 vCPUs (Intel Xeon).", "r²SCAN+SOC single point with band energies (66 atoms, 20 k-points, with a search for the band edges over many further k-points): 42 s on 16 vCPUs (Intel Xeon).", "Together these used 66 vCPU-minutes.", "Of these, the runs added for a study of the band edges with spin–orbit coupling (methods run: r²SCAN, r²SCAN+SOC) used 52 vCPU-minutes.", "A calculation may also rest on runs that weren't added for it."]}}